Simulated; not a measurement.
{"material": "Pb(111) on GaN(10−10) (wurtzite structure)", "family": "metal films on covalent crystals", "design": {"metal": "Pb(111)", "substrate": "GaN(10-10)"}, "interface": "Pb(111) on GaN(10−10) (wurtzite structure)", "metal_structure": "fcc", "model": "A clean film on a clean face, at 0 K. It is strained to a common cell with at least six of its atoms to a layer, and never to a smaller one or a multiple of that, even where the two lattices match, so it usually meets the face at many different sites. The work of adhesion is the work to part them, or twice the metal's surface energy if that is less. The contact angle follows from it by the Young–Dupré equation.", "method": "r²SCAN+rVV10 with PAW at 450 eV, in the DFT code. The learned potential PET-MAD searched for the face's reconstruction and the film's placing, and DFT relaxed the lowest that it found, with the ceramic's lower half held and the film's outer layers rigid. There is no dipole correction. Each material's crystal and surface energy, and an insulator's band edges, were calculated once beforehand, and aren't among this design's timed runs.", "check_against_measurements": {"summary": "This method failed its check. The work of adhesion was compared with published wetting, mostly read at second hand. Nearly all is of liquid drops, whose works were divided by 0.78, the median ratio of the liquids' measured tensions to the calculated surface energies. On 27 pairs, changes were 0.65 J/m² off, where 0.45 was allowed and predicting none gives 0.61, and the values were 0.7 J/m² too high on average, perhaps because the measured faces were oxidised. Changes of metal on one crystal were 0.44 off, against 0.70, and changes of crystal 0.92, against 0.36. The angle was not scored, and the height and the barrier are unchecked. Only six of the listed crystals were compared, and no film of Sb, Bi or a compound.", "properties": {}}, "caution": "Some of these results are doubtful; see the notes after them.", "work_of_adhesion_J_per_m2": 0.93, "work_to_part_J_per_m2": 0.95, "work_to_part_before_sides_relax_J_per_m2": 1.58, "work_to_part_by_PET_MAD_J_per_m2": 0.78, "given_back_as_sides_relax_J_per_m2": {"film": 0.27, "ceramic": 0.36}, "contact_angle_degrees": 0, "metal_surface_energy_J_per_m2": 0.47, "ceramic_surface_energy_mean_of_both_faces_J_per_m2": 2.07, "first_layer_above_highest_ceramic_atom_angstrom": 2.4, "first_layer_to_nearest_ceramic_atom": {"Pb–Ga": {"least_angstrom": 2.86, "mean_angstrom": 3.02, "film_atoms": 12, "film_atoms_near_the_least": 11, "near_means_within_angstrom": 0.35}, "Pb–N": {"least_angstrom": 2.39, "mean_angstrom": 2.83, "film_atoms": 12, "film_atoms_near_the_least": 8, "near_means_within_angstrom": 0.35}}, "in_the_top_angstrom_of_a_cell_of_the_bare_face": "2 N and 2 Ga", "area_angstrom2": 131.4, "film_principal_strains": [0.0306, 0.0001], "angle_as_laid_between_film_shortest_in_plane_bond_and_face_shortest_repeat_degrees": 14.1, "k_mesh": [3, 2, 1], "electron_barrier_with_HSE06_edges_eV": 1.2, "ceramic_HSE06_gap_on_its_mesh_eV": 3.25, "barrier_range_over_the_middle_atoms_eV": 0.42, "barrier_definition": "The bulk's HSE06 conduction edge, lined up on the electrostatic potential at the slab's middle atoms, less the slab's r²SCAN+rVV10 Fermi level. The range is the span of those atoms' line-ups. That span is between single sites of a thin, relaxed slab, and isn't the mean's error. In 173 test designs the innermost atoms alone moved the mean by at most about 0.25 eV.", "bulk_HSE06_and_r2SCAN_edges_seconds_on_16_CPUs": 12, "structure_relaxed_by_PET_MAD": {"cell_angstrom": [[3.176, 10.345, 0.0], [-12.705, 0.0, 0.0], [0.0, 0.0, 28.689]], "elements": ["Ga", "Ga", "Ga", "Ga", "Ga", "Ga", "Ga", "Ga", "N", "N", "N", "N", "N", "N", "N", "N", "Ga", "Ga", "Ga", "Ga", "Ga", "Ga", "Ga", "Ga", "N", "N", "N", "N", "N", "N", "N", "N", "Ga", "Ga", "Ga", "Ga", "Ga", "Ga", "Ga", "Ga", "N", "N", "N", "N", "N", "N", "N", "N", "Ga", "Ga", "Ga", "Ga", "Ga", "Ga", "Ga", "Ga", "N", "N", "N", "N", "N", "N", "N", "N", "Ga", "Ga", "Ga", "Ga", "Ga", "Ga", "Ga", "Ga", "N", "N", "N", "N", "N", "N", "N", "N", "Ga", "Ga", "Ga", "Ga", "Ga", "Ga", "Ga", "Ga", "N", "N", "N", "N", "N", "N", "N", "N", "Pb", "Pb", "Pb", "Pb", "Pb", "Pb", "Pb", "Pb", "Pb", "Pb", "Pb", "Pb", "Pb", "Pb", "Pb", "Pb", "Pb", "Pb", "Pb", "Pb", "Pb", "Pb", "Pb", "Pb", "Pb", "Pb", "Pb", "Pb", "Pb", "Pb", "Pb", "Pb", "Pb", "Pb", "Pb", "Pb", "Pb", "Pb", "Pb", "Pb", "Pb", "Pb", "Pb", "Pb", "Pb", "Pb", "Pb", "Pb"], "positions_angstrom": [[-9.53, 0.158, 5.717], [-9.53, 5.331, 5.717], [-6.354, 0.158, 5.717], [-6.354, 5.331, 5.717], [-3.177, 0.158, 5.717], [-3.177, 5.331, 5.717], [-0.001, 0.158, 5.717], [-0.001, 5.331, 5.717], [-9.53, 1.953, 5.5], [-9.53, 7.125, 5.5], [-6.354, 1.953, 5.5], [-6.354, 7.125, 5.5], [-3.178, 1.953, 5.5], [-3.178, 7.125, 5.5], [-0.002, 1.953, 5.5], [-0.002, 7.125, 5.5], [-7.942, 2.57, 6.298], [-7.942, 7.743, 6.298], [-4.766, 2.57, 6.298], [-4.766, 7.743, 6.298], [-1.59, 2.57, 6.298], [-1.59, 7.743, 6.298], [-11.118, 2.57, 6.298], [1.586, 7.743, 6.298], [-7.942, 4.512, 6.34], [-7.942, 9.685, 6.34], [-4.765, 4.512, 6.34], [-4.765, 9.685, 6.34], [-1.589, 4.512, 6.34], [-1.589, 9.685, 6.34], [-11.118, 4.512, 6.34], [1.587, 9.685, 6.34], [-7.941, 0.008, 8.232], [-7.941, 5.181, 8.232], [-4.764, 0.008, 8.232], [-4.764, 5.181, 8.232], [-1.588, 0.008, 8.232], [-1.588, 5.181, 8.232], [-11.117, 0.008, 8.232], [1.588, 5.181, 8.232], [-7.941, 1.957, 8.232], [-7.941, 7.13, 8.232], [-4.764, 1.957, 8.232], [-4.764, 7.13, 8.232], [-1.588, 1.957, 8.232], [-1.588, 7.13, 8.232], [-11.117, 1.957, 8.232], [1.588, 7.13, 8.232], [-9.531, 2.579, 9.122], [-9.525, 7.766, 9.102], [-6.361, 2.592, 9.106], [-6.351, 7.76, 9.115], [-3.17, 2.594, 9.103], [-3.176, 7.752, 9.125], [0.006, 2.578, 9.116], [-0.004, 7.758, 9.107], [-9.53, 4.528, 9.117], [-9.527, 9.716, 9.133], [-6.354, 4.538, 9.118], [-6.353, 9.715, 9.13], [-3.18, 4.546, 9.129], [-3.175, 9.705, 9.116], [-0.004, 4.532, 9.121], [0.0, 9.706, 9.111], [-6.361, 10.36, 10.996], [-9.538, 5.161, 10.974], [-3.174, 10.361, 10.96], [-6.353, 5.166, 10.984], [0.025, 10.33, 10.969], [-3.198, 5.188, 11.0], [-9.513, 10.328, 11.021], [-0.028, 5.183, 10.974], [-9.546, 1.964, 11.01], [-9.52, 7.101, 10.956], [-6.383, 1.959, 10.985], [-6.33, 7.112, 10.985], [-3.141, 1.932, 10.982], [-3.172, 7.137, 11.032], [0.028, 1.934, 11.003], [-0.038, 7.127, 10.99], [-7.96, 2.637, 11.906], [-7.934, 7.739, 11.852], [-4.757, 2.598, 11.77], [-4.77, 7.82, 11.882], [-1.559, 2.607, 11.839], [-1.59, 7.851, 11.896], [-11.12, 2.664, 11.902], [1.594, 7.744, 11.8], [-7.947, 4.55, 11.876], [-7.924, 9.661, 11.872], [-4.776, 4.503, 11.845], [-4.756, 9.738, 11.85], [-1.611, 4.516, 11.834], [-1.581, 9.77, 11.86], [-11.145, 4.579, 11.867], [1.593, 9.66, 11.837], [-14.061, 10.986, 13.989], [-11.369, 15.154, 14.169], [-14.578, 14.536, 14.253], [-19.243, 13.061, 14.665], [-9.839, 12.373, 14.598], [-11.054, 18.218, 14.856], [-14.449, 17.757, 14.754], [-17.482, 16.064, 14.029], [-8.117, 16.055, 14.033], [-17.247, 10.636, 14.054], [-17.292, 20.042, 14.258], [-7.989, 19.751, 14.25], [-11.187, 10.961, 17.474], [-10.037, 14.298, 17.445], [-13.52, 13.502, 17.493], [-16.921, 12.723, 17.437], [-20.391, 11.751, 17.492], [-9.02, 17.812, 17.426], [-12.526, 16.897, 17.476], [-15.997, 16.145, 17.399], [-19.381, 15.277, 17.364], [-11.44, 20.483, 17.447], [-14.839, 19.59, 17.441], [-18.347, 18.669, 17.45], [-9.132, 10.405, 20.329], [-8.073, 13.854, 20.329], [-11.514, 12.992, 20.329], [-14.955, 12.129, 20.329], [-18.396, 11.267, 20.329], [-7.014, 17.302, 20.329], [-10.455, 16.44, 20.329], [-13.896, 15.578, 20.329], [-17.337, 14.716, 20.329], [-9.396, 19.888, 20.329], [-12.837, 19.026, 20.329], [-16.278, 18.164, 20.329], [-13.014, 11.555, 23.189], [-11.955, 15.003, 23.189], [-15.396, 14.141, 23.189], [-18.837, 13.279, 23.189], [-9.573, 12.417, 23.189], [-10.896, 18.452, 23.189], [-14.337, 17.59, 23.189], [-17.778, 16.727, 23.189], [-8.514, 15.865, 23.189], [-16.455, 10.692, 23.189], [-16.719, 20.176, 23.189], [-7.455, 19.314, 23.189]]}, "structure_relaxed_by_DFT": {"cell_angstrom": [[3.176, 10.345, 0.0], [-12.705, 0.0, 0.0], [0.0, 0.0, 28.689]], "elements": ["Ga", "Ga", "Ga", "Ga", "Ga", "Ga", "Ga", "Ga", "N", "N", "N", "N", "N", "N", "N", "N", "Ga", "Ga", "Ga", "Ga", "Ga", "Ga", "Ga", "Ga", "N", "N", "N", "N", "N", "N", "N", "N", "Ga", "Ga", "Ga", "Ga", "Ga", "Ga", "Ga", "Ga", "N", "N", "N", "N", "N", "N", "N", "N", "Ga", "Ga", "Ga", "Ga", "Ga", "Ga", "Ga", "Ga", "N", "N", "N", "N", "N", "N", "N", "N", "Ga", "Ga", "Ga", "Ga", "Ga", "Ga", "Ga", "Ga", "N", "N", "N", "N", "N", "N", "N", "N", "Ga", "Ga", "Ga", "Ga", "Ga", "Ga", "Ga", "Ga", "N", "N", "N", "N", "N", "N", "N", "N", "Pb", "Pb", "Pb", "Pb", "Pb", "Pb", "Pb", "Pb", "Pb", "Pb", "Pb", "Pb", "Pb", "Pb", "Pb", "Pb", "Pb", "Pb", "Pb", "Pb", "Pb", "Pb", "Pb", "Pb", "Pb", "Pb", "Pb", "Pb", "Pb", "Pb", "Pb", "Pb", "Pb", "Pb", "Pb", "Pb", "Pb", "Pb", "Pb", "Pb", "Pb", "Pb", "Pb", "Pb", "Pb", "Pb", "Pb", "Pb"], "positions_angstrom": [[-9.53, 0.158, 5.717], [-9.53, 5.331, 5.717], [-6.354, 0.158, 5.717], [-6.354, 5.331, 5.717], [-3.177, 0.158, 5.717], [-3.177, 5.331, 5.717], [-0.001, 0.158, 5.717], [-0.001, 5.331, 5.717], [-9.53, 1.953, 5.5], [-9.53, 7.125, 5.5], [-6.354, 1.953, 5.5], [-6.354, 7.125, 5.5], [-3.178, 1.953, 5.5], [-3.178, 7.125, 5.5], [-0.002, 1.953, 5.5], [-0.002, 7.125, 5.5], [-7.942, 2.57, 6.298], [-7.942, 7.743, 6.298], [-4.766, 2.57, 6.298], [-4.766, 7.743, 6.298], [-1.59, 2.57, 6.298], [-1.59, 7.743, 6.298], [-11.118, 2.57, 6.298], [1.586, 7.743, 6.298], [-7.942, 4.512, 6.34], [-7.942, 9.685, 6.34], [-4.765, 4.512, 6.34], [-4.765, 9.685, 6.34], [-1.589, 4.512, 6.34], [-1.589, 9.685, 6.34], [-11.118, 4.512, 6.34], [1.587, 9.685, 6.34], [-7.941, 0.008, 8.232], [-7.941, 5.181, 8.232], [-4.764, 0.008, 8.232], [-4.764, 5.181, 8.232], [-1.588, 0.008, 8.232], [-1.588, 5.181, 8.232], [-11.117, 0.008, 8.232], [1.588, 5.181, 8.232], [-7.941, 1.957, 8.232], [-7.941, 7.13, 8.232], [-4.764, 1.957, 8.232], [-4.764, 7.13, 8.232], [-1.588, 1.957, 8.232], [-1.588, 7.13, 8.232], [-11.117, 1.957, 8.232], [1.588, 7.13, 8.232], [-9.531, 2.576, 9.125], [-9.526, 7.763, 9.11], [-6.362, 2.59, 9.111], [-6.35, 7.757, 9.122], [-3.17, 2.591, 9.109], [-3.176, 7.748, 9.128], [0.006, 2.576, 9.122], [-0.002, 7.753, 9.114], [-9.53, 4.525, 9.101], [-9.526, 9.713, 9.117], [-6.354, 4.534, 9.102], [-6.352, 9.711, 9.114], [-3.179, 4.541, 9.117], [-3.175, 9.701, 9.099], [-0.004, 4.528, 9.109], [0.001, 9.701, 9.094], [-6.358, 10.349, 10.989], [-9.537, 5.154, 10.966], [-3.175, 10.35, 10.953], [-6.347, 5.155, 10.977], [0.024, 10.316, 10.961], [-3.194, 5.173, 11.002], [-9.513, 10.315, 11.015], [-0.029, 5.172, 10.976], [-9.549, 1.954, 10.996], [-9.516, 7.094, 10.945], [-6.392, 1.948, 10.974], [-6.32, 7.1, 10.976], [-3.143, 1.917, 10.97], [-3.167, 7.125, 11.014], [0.027, 1.924, 10.996], [-0.032, 7.117, 10.974], [-7.966, 2.637, 11.903], [-7.929, 7.731, 11.855], [-4.763, 2.587, 11.77], [-4.761, 7.804, 11.874], [-1.565, 2.601, 11.831], [-1.585, 7.85, 11.87], [-11.121, 2.659, 11.899], [1.598, 7.727, 11.829], [-7.942, 4.549, 11.852], [-7.922, 9.65, 11.844], [-4.774, 4.48, 11.826], [-4.754, 9.718, 11.827], [-1.61, 4.503, 11.829], [-1.582, 9.765, 11.839], [-11.142, 4.57, 11.85], [1.594, 9.644, 11.813], [-14.054, 11.027, 13.986], [-11.418, 15.074, 14.208], [-14.665, 14.544, 14.277], [-19.128, 13.092, 14.555], [-9.75, 12.37, 14.592], [-10.96, 18.156, 14.726], [-14.316, 17.706, 14.714], [-17.487, 16.09, 14.009], [-8.093, 16.096, 14.025], [-17.231, 10.564, 14.054], [-17.269, 19.99, 14.248], [-7.981, 19.84, 14.236], [-11.183, 10.953, 17.432], [-10.047, 14.352, 17.392], [-13.524, 13.53, 17.383], [-16.963, 12.708, 17.249], [-20.428, 11.82, 17.298], [-9.006, 17.875, 17.288], [-12.489, 16.953, 17.344], [-15.993, 16.119, 17.358], [-19.395, 15.322, 17.301], [-11.441, 20.554, 17.31], [-14.843, 19.603, 17.41], [-18.309, 18.676, 17.38], [-9.154, 10.399, 20.128], [-8.096, 13.848, 20.128], [-11.537, 12.986, 20.128], [-14.978, 12.123, 20.128], [-18.418, 11.261, 20.128], [-7.037, 17.296, 20.128], [-10.478, 16.434, 20.128], [-13.919, 15.572, 20.128], [-17.36, 14.71, 20.128], [-9.419, 19.882, 20.128], [-12.86, 19.02, 20.128], [-16.301, 18.158, 20.128], [-13.036, 11.549, 22.988], [-11.978, 14.997, 22.988], [-15.419, 14.135, 22.988], [-18.86, 13.273, 22.988], [-9.596, 12.411, 22.988], [-10.919, 18.446, 22.988], [-14.36, 17.584, 22.988], [-17.801, 16.721, 22.988], [-8.537, 15.859, 22.988], [-16.478, 10.686, 22.988], [-16.742, 20.17, 22.988], [-7.478, 19.308, 22.988]]}, "work_of_adhesion_is_capped": "The calculated work to part is larger than the metal's own work of cohesion, so the work of adhesion is the latter. The work to part is the interface's, and a margin of under about 0.1 J/m² doesn't settle which would break first.", "notes_on_the_results": {"warnings": ["The first layer's atoms have moved sideways against one another by 0.6 Å in rms, so that layer has turned or rearranged under the rest of the film, and the results are for that structure. In PET-MAD this placing takes 0.78 J/m² to part, against a median of 0.77 for all 16."]}, "run_times": ["search of a film's placings with PET-MAD (144 atoms): 109 s on 16 vCPUs (AMD EPYC).", "r²SCAN+rVV10 relaxation of a slab, 5 runs (48 to 144 atoms): 116 to 475 s each on 16 vCPUs (AMD EPYC, Intel Xeon).", "r²SCAN+rVV10 levels of a slab (144 atoms): 122 s on 16 vCPUs (AMD EPYC)."]}